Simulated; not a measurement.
{"formula": "Y6SbTe5", "space_group": "C2/m", "property": "Bader charges", "method": {"name": "r²SCAN+rVV10, with Bader's analysis of the density", "program": "our DFT code", "known_error": "In our tests on over 100 crystals, our DFT code's and VASP's mean charges of an element differed by 0.01 e in the median, and by about 0.3 e at most, in perchlorates, where our DFT code's match a calculation with all the electrons."}, "notes": ["A Bader charge is not an oxidation state: in a salt it's usually smaller, and in an alloy it also counts how the atoms share the space.", "Our own script averages the atoms' charges, and gives any maximum of the density on a bond between two like atoms of a non-metal or metalloid to those atoms.", "Electrons between the atoms, as in an electride, count as an atom's unless the density has a maximum there.", "The values leave out spin–orbit coupling."], "structure": {"cell": {"a": 7.541, "b": 13.074, "c": 7.508, "beta": 109.6}, "sites": [["Y", "4i", 0.2436, 0, 0.754], ["Y", "8j", 0.2445, 0.1627, 0.2438], ["Sb", "2a", 0, 0, 0], ["Te", "2d", 0, 0.5, 0.5], ["Te", "4g", 0, 0.3337, 0], ["Te", "4h", 0, 0.1696, 0.5]], "relaxed_in": "r²SCAN+rVV10", "starting_structure": "a calculated one from the Alexandria database"}, "values": {"mean_charges_e": {"Y": 1.65, "Sb": -1.99, "Te": -1.58}, "mean_basin_volumes_Å3": {"Y": 17.2, "Sb": 41.4, "Te": 40.8}}, "ground_state": {"method": "r²SCAN+rVV10", "program": "our DFT code", "energy_above_hull_meV_per_atom": 17, "magnetic_order": "none"}, "run_times": {"this_property": ["Our DFT code, r²SCAN+rVV10 single point with Bader charges (12 atoms, 294 k-points): 23 s on 16 vCPUs (AMD EPYC)."]}}